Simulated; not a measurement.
{"series": "The residual resistivity of RuAl (CsCl type) with Ta on sites of Al", "what_changes": "their number", "about": "These values are gathered from the members' own records, and the series may have further members that aren't given here. A pair of members is compared in the methods that have both. The methods disagree on it if two put it in opposite orders, each by more than any stated margin, and it's otherwise too close to tell if one is within that margin. Signs are counted likewise. A percentage is null where the mean size is within the margin. Agreement between methods doesn't show that they're right.", "quantities": [{"quantity": "the residual resistivity, in µΩ·cm", "methods_and_checks": ["The Kubo–Greenwood formula on plane-wave DFT in VASP, with our own extrapolation from an added scattering rate η to none, in three random supercells of about 200 sites, with their atoms at rest after relaxations by a learned potential and then PBEsol. The cells' scatter leaves a value unsure by several per cent or more, in all the methods alike, so close members' order is unsure. We didn't calculate whether a crystal would hold so much disorder. We compared about 680 of our results with about 3 defects for each 100 sites, in PBEsol, with the dilute limit by another method and program, which they needn't match exactly. In hosts with ample carriers, about 530 defects with no spin gave a median of 0.99 times that limit, with four fifths between 0.78 and 1.22 times, and all between 0.3 and 2.5. Another 70 weak scatterers, whose limit is under 5 µΩ·cm, gave 0.8 to 2.3 times, and 34 that were run with spin 0.2 to 1.9. In semimetals and other hosts with few carriers, 46 gave 0.1 to 3.3 times. That leaves out the cases that we call unresolved and ten whose guests lay in another place, and no larger amount was compared. The functionals share these errors, so their spread is no bound on them. This method narrowly passed its lab check on crystals. r²SCAN (or PBEsol, for three with moments) was off by a factor of 1.32 on average, where our limit for passing is 1.35, against the measured residual resistivities of 21 crystals with 2 to 26% of vacancies or solutes. It gave 0.6 to 1.3 times the measured value, but 3.5 times for one nitride whose perfect crystal is unstable. It put in the right order all ten pairs that differ only in amount, and whose measured values differ by over 20%. None had interstitials or exchanged atoms, and none was of NiAl, TiN, Ru, Mo, Rh or Ir."], "members": [{"member": "2.8 for each 100 of all its sites, which is 6% of its Al sites", "r²SCAN": 11.2, "PBEsol": 11.4, "LDA": 11.5}, {"member": "6.1 for each 100 of all its sites, which is 12% of its Al sites", "r²SCAN": 24.7, "PBEsol": 24.8, "LDA": 25.1}, {"member": "11.8 for each 100 of all its sites, which is 24% of its Al sites", "r²SCAN": 60.5, "PBEsol": 58.5, "LDA": 59.0}], "agreement": {"margin": 2.0, "all methods": {"on_each_member's_sign": {"agree": 3, "disagree": 0}, "on_each_pair's_order": {"agree": 3, "disagree": 0}}, "PBEsol against r²SCAN": {"on_each_member's_sign": {"agree": 3, "disagree": 0}, "on_each_pair's_order": {"agree": 3, "disagree": 0}, "mean_difference": -0.567, "mean_absolute_difference_as_percent_of_the_mean_size": 2.4, "mean_absolute_difference_in_changes_between_members_as_percent_of_their_mean_size": 4.5}, "LDA against r²SCAN": {"on_each_member's_sign": {"agree": 3, "disagree": 0}, "on_each_pair's_order": {"agree": 3, "disagree": 0}, "mean_difference": -0.267, "mean_absolute_difference_as_percent_of_the_mean_size": 2.3, "mean_absolute_difference_in_changes_between_members_as_percent_of_their_mean_size": 3.9}}}]}